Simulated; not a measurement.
{"formula": "Ca4N2S", "space_group": "Cmcm", "property": "quasiparticle band gap", "method": {"name": "G₀W₀ from r²SCAN, without phonons or spin–orbit coupling", "program": "dft", "known_error": "In our tests on 44 semiconductors without heavy atoms, none an oxide, G₀W₀ from r²SCAN missed the measured band gap by 0.15 eV on average, and was more often too wide."}, "notes": ["The DFT code gives the quasiparticle levels, and our own scripts extrapolate them in plane waves and k-points and interpolate them onto a denser mesh of k-points.", "Coordinates of k are in the reciprocal axes of the conventional cell."], "values": {"band_gap_eV": 2.1, "gap_type": "indirect", "valence_top_at": "zone-boundary point k = (0, 1, 0)", "conduction_bottom_at": "Γ", "least_direct_gap_eV": 2.22, "least_direct_gap_at": "Γ", "numerical_error_eV": 0.07, "quasiparticle_weight_at_valence_top": 0.72, "quasiparticle_weight_at_conduction_bottom": 0.78, "gap_between_the_same_states_in_r²SCAN_eV": 1.37, "gap_between_the_same_states_with_bare_exchange_eV": 8.2}, "structure": {"cell": {"a": 3.667, "b": 12.106, "c": 11.931}, "sites": [["Ca", "4a", 0, 0, 0], ["Ca", "4c", 0, 0.4439, 0.25], ["Ca", "8f", 0, 0.2642, 0.604], ["N", "8f", 0, 0.3639, 0.069], ["S", "4c", 0, 0.1111, 0.25]], "relaxed_in": "r²SCAN", "starting_structure": "a calculated one from the Alexandria database"}, "ground_state": {"method": "r²SCAN", "program": "dft", "energy_above_hull_meV_per_atom": 17, "band_gap_eV": 1.37, "magnetic_order": "none"}, "notes_on_the_results": {"notes": ["On 48 k-points, with the screening and the empty bands cut off at 100 eV, G₀W₀'s gap is an unconverged 1.76 eV. Extrapolating the mesh, from 24 and 48 points, changes that by 0.00 eV. Extrapolating the basis, by runs with harder PAW files and cutoffs of up to 260 eV on a coarser mesh, and by a remainder that is fitted to higher cutoffs in small cells, changes it by +0.34 eV. The numerical error is about ±0.07 eV, mostly from the basis."]}, "run_times": {"this_property": ["G₀W₀@r²SCAN quasiparticle energies with their ground state, 4 runs (14 atoms): from 10 s (3 k-points, 657 bands, 100 eV screening cutoff) to 54 s (24 k-points, 657 bands, 100 eV screening cutoff) on 4 vCPUs (AMD EPYC), summing to 2.0 min.", "G₀W₀@r²SCAN quasiparticle energies with their ground state, 2 runs (14 atoms): 32 s (48 k-points, 657 bands, 100 eV screening cutoff) and 40 s (3 k-points, 2,577 bands, 260 eV screening cutoff) on 16 vCPUs (AMD EPYC).", "r²SCAN single point with band energies (14 atoms, 48 k-points, bands at 14 k-points): 13 s on 4 vCPUs (AMD EPYC).", "Together these used 28 vCPU-minutes."]}}